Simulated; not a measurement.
{"formula": "PdInSn", "space_group": "F-43m", "property": "orbital make-up of the electronic states", "method": {"name": "r²SCAN, with Löwdin's projections of the states", "program": "our DFT code", "known_error": "In our tests on 61 crystals, our DFT code and VASP agreed within 0.05 eV on a centre and 1 point on a share nine times in ten, but another choice of orbitals often changes a share by 10 to 60% of itself, and typically moves a centre by 0.1 eV, or by 0.3 for an early metal's d and 0.7 for a metal's p."}, "notes": ["Our DFT code projects the states on free atoms' orbitals, made orthogonal by Löwdin's method, and our own script averages over energy, so counts and shares are approximate.", "A shell's centre is the mean energy of the middle 80% of its filled states, over all its element's atoms, and its marks are the means around their 10% and 90% points. Its count includes its share of the bonds, so a formally empty shell has one too.", "Energies are from the Fermi level, and states are counted down to −12 eV, or −17 for In 5s, In 5p, Sn 5s and Sn 5p. A shell may have gaps between its marks, so its centre is a mean and needn't be a level. Weight in a distant band can pull a mark far out, and the centre too.", "Densities of states are of both spins, and are converged to about 5%, except beside narrow peaks and in dips. Those at the Fermi level are averaged over about 0.1 eV, so beside a steep edge they take in its tail.", "The rest of the states lies in shells that aren't named, such as most elements' outer s, or in no orbital, as between the atoms. Most metals' empty p shells aren't projected on, so their neighbours' counts and shares take in part of that weight.", "These states are calculated without spin–orbit coupling, which would split In 5p and Sn 5p."], "values": {"filled_shells": {"Pd 4d": {"electrons_per_atom": 9.3, "centre_eV": -3.66, "lower_mark_eV": -5.1, "upper_mark_eV": -2.3}, "In 5s": {"electrons_per_atom": 1.1, "centre_eV": -5.82, "lower_mark_eV": -9.0, "upper_mark_eV": -1.4}, "In 5p": {"electrons_per_atom": 1.9, "centre_eV": -3.69, "lower_mark_eV": -8.6, "upper_mark_eV": -0.7}, "Sn 5s": {"electrons_per_atom": 1.4, "centre_eV": -7.42, "lower_mark_eV": -9.6, "upper_mark_eV": -1.7}, "Sn 5p": {"electrons_per_atom": 2.5, "centre_eV": -3.3, "lower_mark_eV": -6.7, "upper_mark_eV": -0.6}}, "states_at_the_fermi_level_per_eV_per_atom": 0.33, "mean_states_per_eV_per_atom_in_ranges_from_the_fermi_level": {"−1.5 to 0 eV": 0.41, "−0.3 to 0 eV": 0.3, "0 to 0.3 eV": 0.34, "0 to 1.5 eV": 0.32}, "shares_at_the_fermi_level_percent": {"Sn 5p": 40, "In 5p": 26, "Pd 4d": 16, "In 5s": 8, "Sn 5s": 6, "the rest": 6}, "states_at_the_fermi_level_per_eV_per_atom_of_its_element": {"Pd 4d": 0.15, "In 5s": 0.075, "In 5p": 0.25, "Sn 5s": 0.059, "Sn 5p": 0.39}}, "structure": {"cell": {"a": 6.424}, "sites": [["Pd", "4a", 0, 0, 0], ["In", "4c", 0.25, 0.25, 0.25], ["Sn", "4d", 0.75, 0.75, 0.75]], "relaxed_in": "r²SCAN", "starting_structure": "a calculated one from the Alexandria database"}, "ground_state": {"method": "r²SCAN", "program": "our DFT code", "energy_above_hull_meV_per_atom": 0, "magnetic_order": "none"}, "notes_on_the_results": {"notes": ["Within 1.5 eV of the Fermi level the density of states, per eV and atom and averaged over about 0.1 eV, is highest (0.50) at the lower end of that range. Within 1.5 eV of the Fermi level it is lowest (0.30) at −0.15 eV."]}, "run_times": {"this_property": ["Our DFT code, r²SCAN single point with density of states (3 atoms, 10×10×10 k-mesh, 18×18×18 k-mesh for the density of states): 16 s on 4 vCPUs (AMD EPYC)."]}}